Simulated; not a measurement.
{"formula": "TbRu2CP", "space_group": "Cmcm", "property": "Bader charges", "method": {"name": "r²SCAN, with Bader's analysis of the density", "program": "our DFT code", "known_error": "In our tests on ten compounds of lanthanides with 4f in the core, our DFT code's charge on the lanthanide was 0.03 to 0.08 e higher than VASP's, and no other element's differed by more."}, "notes": ["A Bader charge is not an oxidation state: in a salt it's usually smaller, and in an alloy it also counts how the atoms share the space.", "Our own script averages the atoms' charges, and gives any maximum of the density on a bond between two like atoms of a non-metal or metalloid to those atoms.", "Electrons between the atoms, as in an electride, count as an atom's unless the density has a maximum there.", "The remaining notes are on the crystal's structure and ground state.", "Tb is calculated as trivalent, with its 4f electrons held in the core, so their moment and levels are left out. Its PAW file is pslibrary's, regenerated with an added f projector that was set by agreement with VASP."], "structure": {"cell": {"a": 3.784, "b": 10.955, "c": 7.037}, "sites": [["Tb", "4c", 0, 0.4554, 0.25], ["Ru", "8f", 0, 0.1657, 0.0535], ["C", "4a", 0, 0, 0], ["P", "4c", 0, 0.7308, 0.25]], "relaxed_in": "r²SCAN", "starting_structure": "a calculated one from the Materials Project"}, "values": {"mean_charges_e": {"Tb": 1.74, "Ru": 0.01, "C": -1.15, "P": -0.6}, "mean_basin_volumes_Å3": {"Tb": 15.2, "Ru": 15.5, "C": 11.6, "P": 15.2}}, "ground_state": {"method": "r²SCAN", "program": "our DFT code", "energy_above_hull_meV_per_atom": 0, "magnetic_order_without_4f_moments": "none"}, "run_times": {"this_property": ["Our DFT code, r²SCAN single point with Bader charges (10 atoms, 600 k-points): 40 s on 4 vCPUs (AMD EPYC)."]}}